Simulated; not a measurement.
{"formula": "BaPd3Al2", "space_group": "P6/mmm", "property": "orbital make-up of the electronic states", "method": {"name": "r²SCAN, with Löwdin's projections of the states", "program": "our DFT code", "known_error": "In our tests on 61 crystals, our DFT code and VASP agreed within 0.05 eV on a centre and 1 point on a share nine times in ten, but another choice of orbitals often changes a share by 10 to 60% of itself, and typically moves a centre by 0.1 eV, or by 0.3 for an early metal's d and 0.7 for a metal's p."}, "notes": ["Our DFT code projects the states on free atoms' orbitals, made orthogonal by Löwdin's method, and our own script averages over energy, so counts and shares are approximate.", "A shell's centre is the mean energy of the middle 80% of its filled states, over all its element's atoms, and its marks are the means around their 10% and 90% points. Its count includes its share of the bonds, so a formally empty shell has one too.", "Energies are from the Fermi level, and states are counted down to −12 eV, or −17 for Ba 5p and Al 3p. A shell may have gaps between its marks, so its centre is a mean and needn't be a level. Weight in a distant band can pull a mark far out, and the centre too.", "Densities of states are of both spins, and are converged to about 5%, except beside narrow peaks and in dips. Those at the Fermi level are averaged over about 0.1 eV, so beside a steep edge they take in its tail.", "The rest of the states lies in shells that aren't named, such as most elements' outer s, or in no orbital, as between the atoms. Most metals' empty p shells aren't projected on, so their neighbours' counts and shares take in part of that weight.", "The empty d shell of Ba is projected on for the shares, and not for the counts.", "The d shell of Ba is wide enough to take in part of the neighbours' states, so its weight at the Fermi level can be too high.", "These states are calculated without spin–orbit coupling, which would split Ba 5p."], "structure": {"cell": {"a": 5.834, "c": 3.931}, "sites": [["Ba", "1a", 0, 0, 0], ["Pd", "3g", 0.5, 0, 0.5], ["Al", "2c", "1/3", "2/3", 0]], "relaxed_in": "r²SCAN", "starting_structure": "a calculated one from the Alexandria database"}, "values": {"filled_shells": {"Ba 5p": {"electrons_per_atom": 5.9, "centre_eV": -13.84, "lower_mark_eV": -14.1, "upper_mark_eV": -12.4}, "Pd 4d": {"electrons_per_atom": 9.4, "centre_eV": -3.59, "lower_mark_eV": -5.1, "upper_mark_eV": -2.4}, "Al 3p": {"electrons_per_atom": 2.2, "centre_eV": -3.2, "lower_mark_eV": -6.9, "upper_mark_eV": -0.6}}, "states_at_the_fermi_level_per_eV_per_atom": 0.26, "mean_states_per_eV_per_atom_in_ranges_from_the_fermi_level": {"−1.5 to 0 eV": 0.32, "−0.3 to 0 eV": 0.22, "0 to 0.3 eV": 0.46, "0 to 1.5 eV": 0.56}, "shares_at_the_fermi_level_percent": {"Al 3p": 36, "Pd 4d": 23, "Ba 5d": 23, "the rest": 18}, "states_at_the_fermi_level_per_eV_per_atom_of_its_element": {"Ba 5d": 0.36, "Pd 4d": 0.12, "Al 3p": 0.28}}, "ground_state": {"method": "r²SCAN", "program": "our DFT code", "energy_above_hull_meV_per_atom": 19, "magnetic_order": "none"}, "notes_on_the_results": {"notes": ["Within 1.5 eV of the Fermi level the density of states, per eV and atom and averaged over about 0.1 eV, is highest (0.70) at +0.35 eV. Within 1.5 eV of the Fermi level it is lowest (0.22) at −0.10 eV."]}, "run_times": {"this_property": ["Our DFT code, r²SCAN single point with density of states, 2 runs (6 atoms, 441 k-points, 2,873-point k-mesh for the density of states): 20 to 23 s each on 4 vCPUs (AMD EPYC).", "Of these, the runs added for the analysis of the shells (methods run: r²SCAN) used 80 vCPU-seconds.", "Of these, the runs added for the analysis of the Fermi level (methods run: r²SCAN) used 92 vCPU-seconds.", "A calculation may also rest on runs that weren't added for it."]}}